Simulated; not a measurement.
{"formula": "Cd2Si2AsP3", "space_group": "C2", "property": "Seebeck coefficient against doping and temperature", "of": {"carriers": "holes"}, "method": {"name": "Boltzmann equation at a constant relaxation time, on r²SCAN's bands with spin–orbit coupling", "program": "The DFT code and BoltzTraP2 26.3.1"}, "notes": ["BoltzTraP2 interpolated the bands from 413 k-points that symmetry leaves distinct, and misses further points near the edges by about 1 meV.", "Each mass is that of one parabolic band with as many holes and the same conductivity or Seebeck coefficient.", "The values without an axis are for grains of all orientations side by side. In so low a symmetry the axes are the conductivity's principal ones, which are found anew at each doping and temperature.", "While one sign of carrier conducts, the coefficient depends on how the relaxation time changes with energy, and not on its length. The second set of values has scattering in proportion to the density of states, which in doped crystals missed measurements by more, nearly always falling short, and sometimes had the wrong sign.", "Doping only moves the Fermi level in the static crystal's bands, which is crude at 10²¹ per cm³. Phonon drag and polarons are left out, and whether the crystal can be so doped or so heated isn't calculated.", "The remaining notes are on the crystal's structure and ground state.", "The gap in r²SCAN is typically 20 to 30% too narrow, by our tests."], "caution": "Some of these results are doubtful; see the notes after them.", "structure": {"cell": {"a": 12.007, "b": 5.73, "c": 5.77, "beta": 118.15}, "sites": [["Cd", "4c", 0.1289, 0, 0.8713], ["Si", "4c", 0.1271, 0.4871, 0.3822], ["As", "2a", 0, 0.7016, 0], ["P", "2b", 0, 0.2861, 0.5], ["P", "4c", 0.2497, 0.2394, 0.2969]], "relaxed_in": "r²SCAN", "starting_structure": "a calculated one from the Open Quantum Materials Database"}, "values": {"net_doping_per_cm3": [1e+18, 1e+19, 1e+20, 1e+21], "seebeck_coefficient_microvolt_per_K": {"300 K": [398, 222, 129, 81], "600 K": [604, 411, 250, 127], "900 K": [709, 512, 324, 159]}, "seebeck_coefficient_with_scattering_by_density_of_states_microvolt_per_K": {"300 K": [297, 118, 15, 5], "600 K": [436, 243, 82, 12], "900 K": [539, 342, 159, 38]}, "seebeck_coefficient_by_axis_microvolt_per_K": {"best conducting": {"300 K": [386, 210, 111, 62], "600 K": [569, 377, 216, 106], "900 K": [676, 479, 293, 143]}, "second": {"300 K": [418, 242, 138, 83], "600 K": [621, 427, 260, 130], "900 K": [719, 522, 331, 163]}, "third": {"300 K": [406, 232, 164, 100], "600 K": [655, 463, 299, 146], "900 K": [747, 550, 358, 172]}}, "conductivity_over_relaxation_time_1e18_per_ohm_m_s": {"300 K": [0.072, 0.67, 5.2, 37], "600 K": [0.048, 0.47, 4.3, 32], "900 K": [0.034, 0.34, 3.3, 26]}, "conductivity_over_relaxation_time_by_axis_1e18_per_ohm_m_s": {"best conducting": {"300 K": [0.12, 1.1, 7.8, 38], "600 K": [0.069, 0.67, 5.6, 33], "900 K": [0.042, 0.41, 3.8, 27]}, "second": {"300 K": [0.055, 0.54, 4.9, 36], "600 K": [0.044, 0.43, 4.1, 32], "900 K": [0.033, 0.33, 3.2, 27]}, "third": {"300 K": [0.037, 0.34, 2.9, 36], "600 K": [0.032, 0.32, 3.1, 31], "900 K": [0.028, 0.28, 2.8, 26]}}, "undoped_seebeck_coefficient_microvolt_per_K": {"900 K": -295}, "undoped_seebeck_coefficient_with_scattering_by_density_of_states_microvolt_per_K": {"900 K": -630}, "undoped_seebeck_coefficient_by_axis_microvolt_per_K": {"best conducting": {"900 K": -310}, "second": {"900 K": -350}, "third": {"900 K": -206}}, "undoped_conductivity_over_relaxation_time_1e18_per_ohm_m_s": {"900 K": 0.00044}, "undoped_conductivity_over_relaxation_time_by_axis_1e18_per_ohm_m_s": {"best conducting": {"900 K": 0.00048}, "second": {"900 K": 0.00046}, "third": {"900 K": 0.00037}}, "undoped_carriers_of_each_sign_per_cm3": {"900 K": 4300000000000000.0}, "fermi_level_below_the_valence_band_top_eV": {"300 K": [-0.05, 0.02, 0.12, 0.26], "600 K": [-0.19, -0.07, 0.06, 0.23], "900 K": [-0.39, -0.21, -0.02, 0.19]}, "conductivity_mass_in_electron_masses": {"300 K": [0.39, 0.42, 0.54, 0.77], "600 K": [0.58, 0.59, 0.66, 0.89], "900 K": [0.82, 0.82, 0.86, 1.1]}, "seebeck_mass_in_electron_masses": {"300 K": [0.47, 0.54, 1.1, 2.8], "600 K": [1.2, 1.2, 1.6, 2.4], "900 K": [1.8, 1.8, 1.9, 2.2]}, "highest_power_factor_over_relaxation_time_1e10_W_per_m_K2_s": {"300 K": 24, "600 K": 52, "900 K": 67}, "doping_at_that_power_factor_per_cm3": {"300 K": 9e+20, "600 K": 9e+20, "900 K": 9e+20}, "seebeck_coefficient_at_that_power_factor_microvolt_per_K": {"300 K": 85, "600 K": 136, "900 K": 164}, "with_a_coefficient_of_at_least_100_microvolt_per_K": {"highest_power_factor_over_relaxation_time_1e10_W_per_m_K2_s": {"300 K": 21}, "doping_at_that_power_factor_per_cm3": {"300 K": 5e+20}, "seebeck_coefficient_at_that_power_factor_microvolt_per_K": {"300 K": 101}}, "gap_of_these_bands_eV": 1.52}, "ground_state": {"method": "r²SCAN", "program": "dft", "energy_above_hull_meV_per_atom": 3, "magnetic_order": "none"}, "notes_on_the_results": {"notes": ["The bands have a gap of 1.52 eV, against a gap of 1.53 eV without spin–orbit coupling.", "Within 0.3 eV of their top, the valence bands have maxima at Γ (one valley), at a point near k = (0.58, 0, −0.61) (2 valleys, with one spin, 0.18 eV lower), at a point near k = (0.56, 0, −0.61) (2 valleys, with one spin, 0.21 eV lower), at a point near k = (0.01, 0.6, 0) (2 valleys, with one spin, 0.25 eV lower) and further off at other points. Here k is in the reciprocal axes of the conventional cell. Valleys with a barrier of under 15 meV between them count as one. Where the coupling parts the spins, a valley that is named for a point may lie beside it.", "The undoped values hang on the gap, and the coefficient above all on the assumption that electrons and holes have the same relaxation time. At 900 K they hold only for a perfect crystal, since a real one's defects can outnumber so few carriers. At 300 and 600 K the gap is too wide for the sums to give them.", "The highest power factor is sought among the dopings of 10¹⁷ to 10²¹ per cm³ that give the coefficient the carriers' own sign, and leave the Fermi level within 0.5 eV of the gap. At 300 K its coefficient is under 100 μV/K in size, so the carriers' own conduction of heat would leave a poor thermoelectric."], "on_the_method": {"known_error": "In our only tests with gaps over 1 eV in r²SCAN, on three oxides and TiCoSb, whose gaps reach 2.2 eV, it fell short of all 14 measured coefficients, typically by a third."}}, "run_times": {"this_property": ["r²SCAN+SOC single point with band energies, 3 runs (8 atoms, 60 k-points): from 53 s (bands at 5 k-points) to 92 s (bands at 174 k-points) on 4 vCPUs (Intel Xeon), summing to 3.6 min.", "r²SCAN+SOC single point with band energies (8 atoms, 60 k-points, bands at 190 k-points): 28 s on 16 vCPUs (AMD EPYC).", "BoltzTraP2, band interpolation and Boltzmann transport (8 atoms, 16 bands, 413 irreducible k-points): 29 s on 4 vCPUs (Intel Xeon).", "BoltzTraP2, band interpolation and search for valleys (8 atoms, 16 bands, 413 irreducible k-points): 34 s on 4 vCPUs (AMD EPYC).", "Together these used 26 vCPU-minutes."]}}